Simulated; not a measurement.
{"formula": "Sc5Zn3", "space_group": "P4/mmm", "property": "plasma frequency and Fermi velocity", "method": {"name": "r²SCAN", "program": "The DFT code and BoltzTraP2 26.3.1", "known_error": "In our tests on 28 metals, its plasma frequencies missed the measured ones by 13% in the median and were mostly too high, most of all in the magnets Fe and FeSn, at 1.7 and 2.6 times the measured."}, "notes": ["BoltzTraP2 interpolated the bands from 198 irreducible k-points. The sums over the Fermi surface are at 300 K, without spin–orbit coupling. The plasma frequency is Drude's, unscreened. All electrons are taken to have one mean free path λ, which isn't calculated. Correlations that make electrons heavier are left out.", "These are the figures of the magnetic order that is given, and can change much with that order.", "The remaining notes are on the crystal's structure and ground state.", "r²SCAN can give a metal moments that are too large, or that the real one lacks, and can choose the wrong order."], "structure": {"cell": {"a": 3.335, "c": 14.536}, "sites": [["Sc", "1a", 0, 0, 0], ["Sc", "2g", 0, 0, 0.2301], ["Sc", "2h", 0.5, 0.5, 0.3839], ["Zn", "1b", 0, 0, 0.5], ["Zn", "2h", 0.5, 0.5, 0.1163]], "relaxed_in": "r²SCAN", "starting_structure": "a calculated one from the Alexandria database"}, "values": {"plasma_frequency_eV": 2.88, "rms_fermi_velocity_1e5_m_per_s": 3.15, "resistivity_times_mean_free_path_1e-16_ohm_m2": 19.8, "lowest_plasma_frequency_eV": 0.88, "highest_plasma_frequency_eV": 3.48, "resistivity_times_mean_free_path_along_best_axis_1e-16_ohm_m2": 13.8, "resistivity_times_mean_free_path_along_worst_axis_1e-16_ohm_m2": 151}, "ground_state": {"method": "r²SCAN", "program": "dft", "energy_above_hull_meV_per_atom": 35, "magnetic_order": "antiferromagnetic"}, "notes_on_the_results": {"notes": ["The plasma frequency is 3.48 eV in the ab plane and 0.88 along c, with a root mean square of 2.88. On their own k-mesh, these sums have 0.65 states per eV and atom at the Fermi level.", "The resistivity times λ is 13.8 × 10⁻¹⁶ Ω m² in the ab plane and 151 along c, with a harmonic mean of 19.8."]}, "run_times": {"this_property": ["r²SCAN single point with band energies, 5 runs (16 atoms, 288 k-points, spin-polarised): from 21 s (bands at 42 k-points) to 66 s (bands at 320 k-points) on 16 vCPUs (AMD EPYC), summing to 3.5 min.", "BoltzTraP2, band interpolation and Boltzmann transport, 3 runs (16 atoms, 28 bands): from 5 s (42 irreducible k-points) to 8 s (198 irreducible k-points) on 4 vCPUs (Intel Xeon), summing to 20 s.", "Together these used 58 vCPU-minutes."]}}